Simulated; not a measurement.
{"formula": "LuSi", "space_group": "Cmcm", "property": "relaxed structure and ground state", "method": {"name": "HSEsol", "program": "dft", "in_general": "The crystal is relaxed with density functional theory in a plane-wave PAW code, using HSEsol, a hybrid of PBEsol with a quarter of exact exchange at short range, with spin. DFT starts from a learned potential's guess (PET-MAD or PET-OMat) where that lies near the starting structure, and from the starting structure too where the guess goes far. A few collinear magnetic orders are tried wherever a moment survives, and the relaxation keeps the starting symmetry unless such an order lowers it. All this is at 0 K, for perfectly ordered crystals, without zero-point energy, spin–orbit coupling, a Hubbard U or long-range dispersion forces. Here r²SCAN relaxes each crystal first and searches its magnetic orders. HSEsol then relaxes it again on a coarser k-mesh, and its energy is corrected to the usual mesh by the change that r²SCAN shows between the two. In HSE06, where we tested it, that leaves an error of about 2 meV per atom in an insulator, and up to 20 in a metal. Where both functionals give a crystal no moments and a gap of over 0.15 eV, and r²SCAN shows that the coarser mesh displaces its structure, that is corrected in the same way.", "caveats": ["HSEsol keeps HSE06's screening length, which HSE06's authors chose partly by its agreement with 13 solids' measured band gaps."]}, "notes": ["HSEsol began from r²SCAN's result, and ran on a coarser k-mesh. Its energy is corrected to the usual mesh by the change that r²SCAN shows between the two, which in a metal leaves it uncertain by 5 to 20 meV per atom."], "structure": {"cell": {"a": 4.12, "b": 10.201, "c": 3.735}, "sites": [["Lu", "4c", 0, 0.1406, 0.25], ["Si", "4c", 0, 0.4213, 0.25]], "relaxed_in": "HSEsol", "starting_structure": "a calculated one from the Materials Project", "before_relaxation": {"space_group": "Cmcm", "cell": {"a": 4.155, "b": 10.261, "c": 3.744}, "sites": [["Lu", "4c", 0, 0.1407, 0.25], ["Si", "4c", 0, 0.4216, 0.25]]}}, "values": {"volume_Å3_per_atom": 19.62, "density_g_per_cm3": 8.59, "formation_energy_eV_per_atom": -0.885, "band_gap_eV": 0.0, "magnetic_order": "none"}, "notes_on_the_results": {"notes": ["Relaxed LuSi: space group Cmcm, 4 atoms in the primitive cell, 19.62 Å³ per atom, 8.59 g/cm³", "Neighbours: Lu has 7 Si (4 at 2.85, 1 at 2.86 and 2 at 3.04 Å) and 6 Lu (2 at 3.42 and 4 at 3.57 Å). Si has 2 Si at 2.46 Å (99° apart) and 7 Lu (4 at 2.85, 1 at 2.86 and 2 at 3.04 Å).", "Formation energy: −0.885 eV per atom, from hcp Lu (space group P6_3/mmc, ferromagnetic in the lowest state that our search found in HSEsol, unlike the real metal) and Si (space group Fd-3m).", "Magnetism: no moments. No lower state with moments came from a search in r²SCAN.", "r²SCAN had relaxed the crystal to 19.83 Å³ per atom.", "Band gap (HSEsol): none, so it is a metal."]}, "run_times": {"this_calculation": ["r²SCAN single point, 6 runs (4 atoms): from 5 s (288 k-points) to 16 s (2,646 k-points) on 4 vCPUs (AMD EPYC), summing to 52 s.", "r²SCAN relaxation (4 atoms, 480 k-points, 6 steps): 12 s on 4 vCPUs (AMD EPYC).", "r²SCAN relaxation (4 atoms, 2,646 k-points, 5 steps): 16 s on 16 vCPUs (AMD EPYC).", "HSEsol relaxation (4 atoms, 288 k-points, 6 steps): 3.2 min on 16 vCPUs (AMD EPYC).", "Together these used 60 vCPU-minutes."]}}